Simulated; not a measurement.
{"formula": "La3Se4", "space_group": "I-43d", "property": "the elastic constants, and the bulk, shear and Young's moduli, in a hybrid", "method": {"name": "small strains in a hybrid, starting from the crystal as relaxed in PBE0", "program": "dft", "run_in": "PBE0", "as_run": ["The DFT code strained the relaxed crystal in PBE0. Its stresses are corrected for a coarse k-mesh by runs of r²SCAN. r²SCAN has next to no gap there, so that correction is rough. With unscreened exchange a metal's shear constants may be further off."], "by_quantity": ["elastic constant C₁₁, elastic constant C₁₂, elastic constant C₁₃, elastic constant C₃₃, elastic constant C₄₄, elastic constant C₆₆: PBE0; from a calculation that gave no moduli"], "in_general": "The crystal is strained slightly along each independent direction, in the hybrid that relaxed it and its own magnetic order. Each cell's atoms are relaxed on a coarse k-mesh, and r²SCAN's change of stress on a fine one corrects for that, except in a magnetic or correlated insulator, or where a strain nearly closes r²SCAN's gap. The moduli are Hill's means at 0 K. The DFT code relaxes the crystal and each strained cell's atoms, and gives the stresses. Our own scripts combine them and fit the constants.", "caveats": ["Those differ slightly, which adds to the error of any difference between the runs, and can by itself fail a check."]}, "caution": "Some of these results are doubtful; see the notes after them.", "values": {"bulk_modulus_in_GPa": null, "shear_modulus_in_GPa": null, "Young's_modulus_in_GPa": null}, "structure": {"cell": {"a": 9.063}, "sites": [["La", "12a", 0.375, 0, 0.25], ["Se", "16c", 0.0744, 0.0744, 0.0744]], "relaxed_in": "PBE0", "starting_structure": "a measured one from the Crystallography Open Database"}, "notes_on_the_results": {"notes": ["The DFT code strained the relaxed crystal in PBE0. Its stresses are corrected for a coarse k-mesh by runs of r²SCAN. r²SCAN has next to no gap there, so that correction is rough. With unscreened exchange a metal's shear constants may be further off.", "Elastic constants in GPa (atoms relaxed under strains of about 2%): C₁₁ = 70.1, C₁₂ = 73.4, C₄₄ = 16.3.", "The crystal is mechanically unstable, and has no moduli: a strain in the proportions ε₁ = ε₂ = −0.5, ε₃ = 1 lowers its energy. That strain's stiffness is so near zero that a small error could reverse this.", "A strain moves atoms by up to 0.15 Å, so a constant may depend on the strain's size.", "With 64 k-points on the coarse mesh in place of 27, it isn't clearly stable either."], "on_the_method": {"caveats": ["The crystal is mechanically unstable, and has no moduli: a strain in the proportions ε₁ = ε₂ = −0.5, ε₃ = 1 lowers its energy. That strain's stiffness is so near zero that a small error could reverse this.", "With 64 k-points on the coarse mesh in place of 27, it isn't clearly stable either."]}}, "run_times": {"this_calculation": ["r²SCAN relaxation in a fixed cell for the elastic constants, 3 runs (14 atoms, 8×8×8 k-mesh): from 26 s (3 steps) to 3.3 min (7 steps) on 16 vCPUs (AMD EPYC), summing to 6.4 min.", "PBE0 relaxation in a fixed cell for the elastic constants, 2 runs (14 atoms, 3×3×3 k-mesh): 6.2 min (7 steps) and 7.5 min (8 steps) on 16 vCPUs (AMD EPYC).", "r²SCAN single point for the elastic constants, 4 runs (14 atoms): from 15 s (3×3×3 k-mesh) to 26 s (4×4×4 k-mesh) on 4 vCPUs (Intel Xeon), summing to 79 s.", "r²SCAN single point for the elastic constants, 2 runs (14 atoms, 8×8×8 k-mesh): 30 to 96 s each on 16 vCPUs.", "PBE0 single point for the elastic constants (14 atoms, 4×4×4 k-mesh): 4.1 min on 32 vCPUs (AMD EPYC).", "PBE0 single point for the elastic constants (14 atoms, 4×4×4 k-mesh): 3.6 min on 16 vCPUs (AMD EPYC).", "Together these used 9.2 vCPU-hours."]}}